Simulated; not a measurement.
{"material": "amorphous Al₄₂Si₃₂Ba₂₆ oxide", "family": "silicate glasses and oxynitrides", "design": {"base": "Al", "second": "Si", "second_percent": 32, "third": "Ba", "third_percent": 26, "fourth": null, "fourth_percent": 0, "nitrogen": 0}, "nominal_atomic_percent": {"Al": 16.6, "Ba": 10.28, "O": 60.47, "Si": 12.65}, "method": "One cell of this glass, which learned potentials quenched from the melt and DFT then relaxed. One cell's values scatter about the glass's. Springs kept the hot anions from pairing. So fast a quench leaves more disorder than a real glass has, and the composition may really crystallise or unmix. VASP then calculated the cells in r²SCAN+rVV10 at one k-point, without spin. A cell counts as relaxed if no force is over 0.15 eV/Å. A learned potential proposes how the ions follow a strain or a field, and directions in which it slides are pinned. That can leave one cell's modulus a fifth too high. The moduli are Voigt's averages, an upper bound. Neighbours are counted within 1.32 times the cation's usual distance to its three nearest anions, and their means are over the cations. The mean bond length averages each kind of bond's median. The formation energy is from the elements' crystals and molecules, whose runs had their own cutoff and k-meshes, with no correction. The electrons' responses are plain r²SCAN's. The spectrum is of independent electrons on a finer mesh, with the empty bands raised by HSE06's shift. Tauc's line is fitted where α is 30,000 to 200,000 per cm, and no gap is given where it ends well below the cells' lowest transitions. The index is at 633 nm, from ε∞ in a finite field, with that spectrum's dispersion.", "check_against_measurements": {"summary": "Against measurements on dense films and bulk glasses of oxides and oxynitrides, this method's mean error, and its root-mean-square error in a change, were: density 1% low and 5% (45 cases); Young's modulus 18% low and 21% (29 cases); index 1% high and 3% (34 cases); dielectric constant κ 3% low and 37% (76 cases); Tauc gap 13% low and 23% (31 cases, and 1 with no value). Over amorphous materials of all sorts, they were 1% high and 2% for 50 bond lengths, and 1% high and 13% for 53 coordination numbers. No formation energy or thermal conductivity was compared.", "properties": {"density": {"bar": "met", "least_change_taken_as_resolved": "12%"}, "Young's modulus": {"bar": "missed, with an error in a change of 21% (23% among films), against a bar of 11% and 64% for predicting no change", "least_change_taken_as_resolved": "26%"}, "refractive index": {"bar": "missed, with an error in a change of 4.1% among films, against a bar of 3.5% and 19% for predicting no change", "least_change_taken_as_resolved": "7%"}, "dielectric constant κ": {"bar": "missed, with an error in a change of 37% (45% among films), against a bar of 15% and 90% for predicting no change", "least_change_taken_as_resolved": "57%"}, "Tauc gap": {"bar": "missed, with an error in a change of 23%, against a bar of 9% and 39% for predicting no change", "least_change_taken_as_resolved": "26%"}, "mean bond length": {"bar": "missed, with an error in a change of 2.7% among films, against a bar of 2% and 22% for predicting no change", "least_change_taken_as_resolved": "4%"}, "mean coordination number": {"bar": "missed, with an error in a change of 13% (15% among films), against a bar of 10% and 69% for predicting no change", "least_change_taken_as_resolved": "17%"}}}, "atoms_in_the_cell": {"Al": 16, "Ba": 10, "O": 58, "Si": 12}, "density_g_per_cm3": 3.447, "youngs_modulus_gpa": 65.826, "mean_coordination": 4.895, "mean_bond_length_angstrom": 2.154, "formation_energy_ev_per_atom": -3.211, "static_dielectric_constant": 7.71, "refractive_index": 1.611, "tauc_gap_ev": 5.911, "bulk_modulus_gpa": 53.75, "shear_modulus_gpa": 25.398, "electronic_dielectric_constant": 2.554, "hse06_gap_between_levels_at_gamma_ev": 5.248, "failures": [], "structure_from_the_learned_potential": {"cubic_cell_side_angstrom": 11.418, "positions_angstrom": {"Al": [[8.013, 6.195, 6.834], [7.712, 9.073, 7.343], [2.328, 2.023, 8.283], [9.932, 4.415, 8.086], [11.028, 2.627, 5.994], [8.59, 1.79, 7.902], [11.073, 6.294, 6.017], [1.38, 4.73, 7.658], [9.048, 0.524, 11.071], [8.097, 5.198, 9.973], [5.069, 7.123, 2.658], [11.164, 6.356, 10.066], [9.638, 4.771, 3.802], [5.428, 1.91, 4.08], [10.891, 0.671, 8.523], [2.0, 7.872, 3.073]], "Ba": [[6.472, 3.828, 1.126], [0.377, 3.033, 0.012], [9.617, 8.805, 4.418], [9.118, 1.182, 3.119], [2.786, 4.594, 4.235], [0.63, 10.723, 0.571], [4.814, 8.433, 5.674], [3.952, 10.512, 8.576], [3.153, 5.824, 11.113], [5.51, 3.643, 8.238]], "O": [[5.973, 10.382, 1.285], [7.62, 8.326, 1.408], [5.236, 10.875, 6.479], [4.974, 0.923, 11.358], [1.637, 4.634, 2.0], [4.748, 6.371, 8.966], [10.112, 6.242, 4.585], [2.581, 9.054, 7.047], [8.503, 3.509, 7.901], [6.104, 8.565, 8.043], [6.988, 1.211, 7.55], [0.677, 9.836, 5.173], [10.791, 8.047, 10.077], [9.5, 10.235, 10.918], [6.907, 5.109, 6.001], [5.761, 1.438, 2.396], [5.75, 6.467, 1.183], [11.34, 3.644, 7.46], [7.008, 3.915, 10.198], [9.72, 5.844, 7.121], [7.391, 6.256, 8.592], [6.696, 1.103, 4.946], [8.836, 9.077, 8.608], [7.865, 7.78, 6.173], [5.748, 8.656, 3.179], [1.028, 5.709, 9.054], [5.467, 6.126, 4.047], [7.824, 10.475, 6.307], [2.374, 0.128, 4.316], [10.016, 3.301, 4.74], [8.082, 6.109, 0.042], [1.777, 9.573, 2.718], [2.268, 7.79, 4.817], [3.993, 3.429, 11.313], [7.548, 0.964, 0.522], [0.823, 1.607, 9.056], [0.354, 5.909, 0.218], [9.87, 5.091, 9.72], [11.274, 11.258, 3.161], [3.376, 7.101, 2.357], [1.167, 5.417, 6.073], [0.103, 7.886, 6.508], [6.361, 7.873, 10.502], [1.204, 2.298, 5.308], [2.725, 3.672, 7.853], [10.438, 4.775, 2.229], [9.328, 1.136, 9.39], [0.548, 7.044, 2.595], [5.693, 3.636, 4.026], [7.957, 10.278, 3.111], [3.841, 2.09, 4.847], [2.317, 1.29, 0.252], [10.266, 1.22, 0.683], [10.149, 1.332, 6.972], [3.648, 1.628, 9.377], [7.883, 4.869, 3.491], [2.632, 0.897, 6.955], [11.147, 10.42, 8.93]], "Si": [[3.664, 1.871, 11.019], [2.515, 1.325, 5.399], [7.005, 7.216, 0.424], [6.553, 4.945, 4.422], [6.647, 0.193, 6.293], [10.038, 9.401, 9.599], [6.065, 0.552, 1.061], [0.361, 5.622, 1.833], [6.062, 7.253, 9.022], [1.153, 10.613, 3.822], [6.862, 9.475, 2.307], [1.452, 8.621, 6.016]]}}, "structure_relaxed_by_dft": {"cubic_cell_side_angstrom": 11.393, "positions_angstrom": {"Al": [[7.995, 6.167, 6.822], [7.691, 9.043, 7.322], [2.324, 2.01, 8.249], [9.915, 4.391, 8.065], [11.003, 2.626, 5.967], [8.565, 1.779, 7.878], [11.046, 6.293, 5.995], [1.391, 4.721, 7.63], [9.02, 0.531, 11.043], [8.092, 5.184, 9.961], [5.052, 7.105, 2.654], [11.145, 6.337, 10.04], [9.61, 4.786, 3.787], [5.418, 1.899, 4.07], [10.869, 0.666, 8.49], [1.99, 7.86, 3.073]], "Ba": [[6.456, 3.789, 1.134], [0.38, 3.056, 11.373], [9.598, 8.828, 4.418], [9.066, 1.218, 3.103], [2.787, 4.564, 4.221], [0.603, 10.728, 0.585], [4.798, 8.39, 5.667], [3.979, 10.507, 8.544], [3.155, 5.815, 11.106], [5.508, 3.624, 8.225]], "O": [[5.947, 10.334, 1.274], [7.633, 8.304, 1.433], [5.22, 10.844, 6.422], [4.955, 0.904, 11.322], [1.645, 4.622, 1.981], [4.749, 6.341, 8.963], [10.084, 6.256, 4.566], [2.58, 9.018, 7.074], [8.476, 3.498, 7.884], [6.089, 8.549, 8.036], [6.963, 1.187, 7.546], [0.692, 9.85, 5.197], [10.777, 8.024, 10.047], [9.483, 10.219, 10.893], [6.87, 5.092, 5.998], [5.732, 1.411, 2.394], [5.763, 6.436, 1.202], [11.325, 3.636, 7.43], [6.996, 3.906, 10.193], [9.702, 5.817, 7.097], [7.386, 6.24, 8.581], [6.704, 1.119, 4.937], [8.8, 9.046, 8.598], [7.842, 7.749, 6.156], [5.741, 8.628, 3.184], [1.037, 5.674, 9.041], [5.422, 6.107, 4.049], [7.814, 10.446, 6.289], [2.374, 0.143, 4.271], [9.992, 3.322, 4.729], [8.104, 6.093, 0.052], [1.737, 9.555, 2.713], [2.258, 7.795, 4.816], [3.996, 3.423, 11.296], [7.525, 0.952, 0.521], [0.821, 1.606, 9.027], [0.355, 5.909, 0.218], [9.857, 5.069, 9.695], [11.214, 11.245, 3.178], [3.365, 7.111, 2.328], [1.169, 5.421, 6.053], [0.091, 7.88, 6.505], [6.37, 7.846, 10.498], [1.205, 2.293, 5.294], [2.73, 3.652, 7.798], [10.415, 4.758, 2.22], [9.308, 1.127, 9.361], [0.545, 7.021, 2.609], [5.686, 3.62, 4.003], [7.926, 10.29, 3.114], [3.848, 2.082, 4.853], [2.305, 1.297, 0.26], [10.237, 1.239, 0.671], [10.122, 1.329, 6.943], [3.636, 1.631, 9.351], [7.855, 4.887, 3.482], [2.627, 0.87, 6.934], [11.118, 10.392, 8.89]], "Si": [[3.654, 1.866, 10.993], [2.515, 1.316, 5.38], [7.02, 7.189, 0.446], [6.523, 4.938, 4.414], [6.636, 0.188, 6.268], [10.016, 9.376, 9.574], [6.042, 0.531, 1.055], [0.361, 5.611, 1.829], [6.06, 7.234, 9.016], [1.135, 10.604, 3.819], [6.849, 9.454, 2.313], [1.449, 8.616, 6.028]]}}, "run_times": ["melt and quench on the learned potential PET-MAD-S 1.6 (with VASP's single points, to correct its pressure), 6 runs (96 to 99 atoms): 7,334 to 8,223 s each on 4 vCPUs (AMD EPYC).", "r²SCAN+rVV10 relaxation in VASP, 6 runs (96 to 99 atoms): 378 to 1,042 s each on 16 vCPUs (AMD EPYC).", "r²SCAN response to a field in VASP, 4 runs (96 to 99 atoms): 1,078 to 1,795 s each on 16 vCPUs (AMD EPYC, Intel Xeon).", "r²SCAN+rVV10 force constants in VASP, 4 runs (96 to 99 atoms): 557 to 818 s each on 16 vCPUs (AMD EPYC).", "r²SCAN+rVV10 elastic constants in VASP, 6 runs (96 to 99 atoms): 843 to 1,410 s each on 16 vCPUs (AMD EPYC, Intel Xeon).", "HSE06 levels in VASP, 4 runs (96 to 99 atoms): 172 to 300 s each on 16 vCPUs (AMD EPYC).", "r²SCAN optical spectrum in VASP, 4 runs (96 to 99 atoms): 605 to 1,275 s each on 16 vCPUs (AMD EPYC).", "r²SCAN response to a field in VASP (again, by damped steps, as the Born charges had missed their sum rule) (96 atoms): 2,307 s on 16 vCPUs (AMD EPYC)."]}